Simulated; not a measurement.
{"formula": "LiZnPO4", "space_group": "Pna2_1", "property": "large polarons", "method": {"name": "r²SCAN, by Fröhlich's model and Feynman's solution of it, from the band masses, the Born charges and the vibrations at Γ", "program": "dft", "known_error": "In our tests on six simple semiconductors and halides, the electrons' coupling lay within 20% of the value that follows from measurements in five (listed by Devreese, arXiv:cond-mat/0004497) and was half of it in CuCl (whose measured phonon we took from memory), and holes, edges of d or f bands and compounds of Pb, Bi or Po weren't tested."}, "notes": ["Masses are in electron masses, at the polar phonons' energy from each band edge, and α is the Fröhlich coupling. The model leaves out short-range forces, which can trap a carrier whatever its α.", "Here k is in the reciprocal vectors of the cell that is given.", "The remaining notes are on the crystal's structure and ground state.", "The gap in r²SCAN is typically 20 to 30% too narrow, by our tests."], "structure": {"cell": {"a": 10.007, "b": 4.96, "c": 6.652}, "sites": [["Li", "4a", 0.1546, 0.1848, 0], ["Zn", "4a", 0.1551, 0.1851, 0.5004], ["P", "4a", 0.0935, 0.6833, 0.7502], ["O", "4a", 0.0559, 0.2433, 0.2519], ["O", "4a", 0.1143, 0.3749, 0.7492], ["O", "4a", 0.1594, 0.7988, 0.5588], ["O", "4a", 0.1603, 0.8003, 0.94]], "relaxed_in": "r²SCAN", "starting_structure": "a calculated one from the Materials Project"}, "values": {"electron_frohlich_coupling": 2.19, "electron_polaron_binding_meV": 158, "electron_polaron_mass_m_e": 0.83, "hole_frohlich_coupling": 6.17, "hole_polaron_binding_meV": null, "hole_polaron_mass_m_e": null, "mean_longitudinal_polar_phonon_meV": 70}, "ground_state": {"method": "r²SCAN", "program": "dft", "energy_above_hull_meV_per_atom": 0, "magnetic_order": "none"}, "notes_on_the_results": {"notes": ["ε∞ is 2.59 and ε₀ is 5.51, and 1/ε∞ − 1/ε₀, as a mean over directions, is 0.205. The longitudinal polar modes that screen most lie between 28 and 141 meV. One mean stands for them only roughly.", "Electrons, at Γ: the conductivity mass is 0.54, and α uses ⟨√m⟩² = 0.54. Summed over the polar modes, α is 2.19, and with a mean phonon of 70 meV the length √(ħ/2mω) is 10.1 Å. The polaron is bound by 158 meV, and its mass is 0.83.", "Holes, at a point near k = (0, 0.19, 0): the conductivity mass is 4.5, and α uses ⟨√m⟩² = 4.3. Summed over the polar modes, α is 6.17, and with a mean phonon of 71 meV the length √(ħ/2mω) is 3.5 Å. The polaron is bound by 491 meV, and its mass is 63. With the band's anisotropy, the coupling adds to the polaron's mass, to first order, as α = 8.18 would in a round band. By direction and band, the masses run from about 1.7 to 26 or more, so one mass stands for them only roughly. The polaron's binding and mass count as no value, since so strongly coupled a carrier may well trap itself and hop, which a large polaron's model doesn't describe. Many carriers would lie further from the edge than the band was followed, so the conductivity mass and the polaron's mass are rough. At Γ the valence bands are within 0.02 eV of this edge, which a parabola with that conductivity mass wouldn't be, so the holes' values are rough.", "Each band within 0.12 eV of an edge is calculated out to 0.4 Å⁻¹ from it, and interpolated smoothly between the calculated directions. The conductivity mass is from the carriers' mean squared speed in those bands, by Boltzmann's weights. Their kT is set to two fifths of the phonons' energy, so that a parabolic band's current would be carried at that energy.", "For the coupling and the range of masses, a band is taken as a parabola in each direction, which understates α and the polaron's mass where it flattens further out. Where it doesn't reach the phonons' energy, the parabola is fitted where it comes nearest to that, and is rough. In the coupling, a split-off band counts by its Boltzmann factor at 300 K, or is left out if it's over 0.04 eV away and flat in some direction. A polaron's mass is the conductivity mass times the factor that Feynman's whole solution gives for the ellipsoid that best fits its band."]}, "run_times": {"this_property": ["r²SCAN DFPT Γ-point phonons, permittivity and Born charges with their ground state (28 atoms, 36 k-points, further k-points of its own for the field's response): 1.9 min on 16 vCPUs (Intel Xeon).", "r²SCAN single point with band energies, 2 runs (28 atoms, 36 k-points): 14 s (bands at 99 k-points) and 23 s (bands at 56 k-points) on 16 vCPUs.", "r²SCAN single point with band energies (28 atoms, 36 k-points, bands at 1 k-point): 21 s on 4 vCPUs (Intel Xeon).", "r²SCAN single point with band energies (28 atoms, 36 k-points, bands at 169 k-points): 3.5 min on 4 vCPUs (Intel Xeon).", "Together these used 56 vCPU-minutes."]}}